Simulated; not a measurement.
{"formula": "LaAuOSe", "space_group": "Cmme", "property": "band gap", "method": {"name": "HSE06, without phonons or spin–orbit coupling, but for the values that name the coupling", "program": "dft", "known_error": "In our tests on 150 semiconductors to which it gave 1 to 4 eV, HSE06 missed the measured gap by 0.3 eV on average, and was up to about 1 eV too narrow in ionic ones."}, "notes": ["HSE06's band edges were sought on its k-mesh, at points where the ground state's bands lie at or near their edges, and where its own levels pointed to a narrower gap. So a place that symmetry doesn't fix is usually taken from those bands, and is only rough.", "The change that spin–orbit coupling makes to the gap is from HSE06 made self-consistent with it.", "In our tests on 16 gaps under 4 eV, HSE06 with the coupling was 0.2 eV narrower than measured on average, and it can be 1 eV narrower in an ionic crystal.", "Coordinates of k are in the reciprocal axes of the conventional cell."], "structure": {"cell": {"a": 5.89, "b": 5.915, "c": 9.538}, "sites": [["La", "4g", 0, 0.25, 0.3747], ["Au", "4e", 0.25, 0.25, 0], ["O", "4b", 0.25, 0, 0.5], ["Se", "4g", 0, 0.25, 0.7895]], "relaxed_in": "r²SCAN", "starting_structure": "a calculated one from the Open Quantum Materials Database"}, "values": {"band_gap_eV": 1.59, "gap_type": "indirect", "valence_top_at": "zone-boundary point k = (0, 0, 0.5)", "conduction_bottom_at": "near k = (0.86, 0, 0)", "least_direct_gap_eV": 1.86, "least_direct_gap_at": "near k = (0, 0, 0.33)", "band_gap_with_spin_orbit_eV": 1.45, "least_direct_gap_with_spin_orbit_eV": 1.72}, "ground_state": {"method": "r²SCAN", "program": "dft", "energy_above_hull_meV_per_atom": 0, "band_gap_eV": 1.14, "band_gap_with_spin_orbit_eV": 1.05, "magnetic_order": "none"}, "run_times": {"this_property": ["HSE06 single point with band energies, 2 runs (8 atoms): 16 s (32 k-points, bands at 3 k-points) and 31 s (147 k-points, bands at 7 k-points) on 16 vCPUs (AMD EPYC).", "HSE06+SOC single point with band energies (8 atoms, 32 k-points, bands at 3 k-points): 1.7 min on 16 vCPUs (AMD EPYC).", "Together these used 39 vCPU-minutes."]}}